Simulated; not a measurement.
{"formula": "AuAsF6", "space_group": "C2/c", "property": "electric field gradients and quadrupole couplings", "method": {"name": "r²SCAN", "program": "dft", "known_error": "These runs use's own PAW data, which differ from the ground state's."}, "notes": ["The gradients are for atoms at rest. Vzz is the tensor's principal value of largest size. A coupling is the size of eQVzz/h, for the isotope's tabulated quadrupole moment Q (Stone, IAEA, INDC(NDS)-0833, 2021). A site's number counts its element's sites in the structure's order.", "Spin–orbit coupling is left out, which can move the gradients at and beside Au. In our tests it moved some heavy elements' by next to nothing, and Bi's in Bi₂Se₃ by over half.", "The remaining notes are on the crystal's structure and ground state.", "In our tests on compounds of Rh, Ir, Pd, Pt or Au with oxygen or a halogen, the gap in r²SCAN was typically 30 to 50% narrower than HSE06's, which may itself be too wide.", "With spin–orbit coupling a gap in r²SCAN is usually too narrow, so it needn't be nearer the real one than the gap without."], "caution": "The crystal's structure or ground state is in some doubt; see the notes after the results.", "structure": {"cell": {"a": 9.859, "b": 4.762, "c": 10.036, "beta": 84.1}, "sites": [["Au", "4e", 0, 0.0142, 0.25], ["As", "4c", 0.25, 0.25, 0], ["F", "8f", 0.1285, 0.4277, 0.9226], ["F", "8f", 0.2149, 0.4535, 0.141], ["F", "8f", 0.1227, 0.0015, 0.564]], "relaxed_in": "r²SCAN", "starting_structure": "a calculated one from the Alexandria database"}, "values": {"sites": {"Au": {"Vzz_1e21_V_per_m2": -9.81, "asymmetry": 0.37, "Vzz_axis": "towards a neighbouring F", "isotope": "197Au", "quadrupole_coupling_size_MHz": 130, "highest_NQR_line_MHz": 66.3}, "As": {"Vzz_1e21_V_per_m2": 11.6, "asymmetry": 0.1, "isotope": "75As", "quadrupole_coupling_size_MHz": 86.9, "highest_NQR_line_MHz": 43.5}, "F1": {"Vzz_1e21_V_per_m2": 21.1, "asymmetry": 0.08}, "F2": {"Vzz_1e21_V_per_m2": 20.3, "asymmetry": 0.13}, "F3": {"Vzz_1e21_V_per_m2": 18.4, "asymmetry": 0.49}}}, "ground_state": {"method": "r²SCAN", "program": "dft", "energy_above_hull_meV_per_atom": 52, "magnetic_order": "none"}, "notes_on_the_results": {"notes": ["By Löwdin's projections in the DFT code, Au's d orbitals hold 9.76 electrons, and dxy + dx²−y² − (dxz + dyz)/2 − dz² is +0.23, with z along the axis of Vzz. These counts move charge from anions to cations, so they compare only between sites with like neighbours, and to about 0.03 electron. A positive imbalance makes Vzz more positive, but uneven p orbitals, which aren't counted, often outweigh it.", "The gradient at Au is less sure than the known error says. Those of linear gold(I) were 11 to 38% too small, and those of square-planar gold(III) up to 1.9 mm/s off, most of all where the measured one is near zero.", "The remaining notes are on the crystal's structure and ground state.", "The crystal's relaxation moved far from the starting structure."]}, "run_times": {"this_property": ["r²SCAN single point with electric field gradients (16 atoms, 180 k-points): 24 s on 4 vCPUs (Intel Xeon).", "r²SCAN single point (16 atoms, 180 k-points): 9 s on 16 vCPUs (AMD EPYC).", "Together these used 4.0 vCPU-minutes."]}}